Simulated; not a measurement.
{"formula": "C12H8O4", "space_group": "P-1", "property": "electric field gradients and quadrupole couplings", "method": {"name": "r²SCAN+rVV10", "program": "dft", "known_error": "In our tests on 74 crystals, 83 quadrupole couplings of various elements lay typically 10% from the measured ones, and within 25% four times in five, though small ones can be far off."}, "notes": ["The gradients are for atoms at rest. Vzz is the tensor's principal value of largest size. A coupling is the size of eQVzz/h, for the isotope's tabulated quadrupole moment Q (Stone, IAEA, INDC(NDS)-0833, 2021). A site's number counts its element's sites in the structure's order.", "Our tests had no ²H. Where water or a CH₃, NH₃ or NH₄ group turns, a measured coupling is an average, and can be far smaller.", "The remaining notes are on the crystal's structure and ground state.", "In a crystal of molecules, the gap in r²SCAN+rVV10 was typically 35 to 45% narrower than by G₀W₀ in our tests."], "caution": "Some of these results are doubtful; see the notes after them.", "structure": {"cell": {"a": 7.053, "b": 8.841, "c": 9.151, "alpha": 112.9, "beta": 106.39, "gamma": 88.09}, "sites": [["C", "2i", 0.0974, 0.1946, 0.185], ["C", "2i", 0.1133, 0.1931, 0.5013], ["C", "2i", 0.1734, 0.345, 0.3408], ["C", "2i", 0.1868, 0.3436, 0.4942], ["C", "2i", 0.2145, 0.4969, 0.1723], ["C", "2i", 0.2286, 0.49, 0.3271], ["C", "2i", 0.2598, 0.4872, 0.6399], ["C", "2i", 0.2665, 0.6411, 0.1647], ["C", "2i", 0.3007, 0.6349, 0.4756], ["C", "2i", 0.3161, 0.6289, 0.6305], ["C", "2i", 0.3347, 0.7847, 0.3109], ["C", "2i", 0.3523, 0.7814, 0.4628], ["H", "2i", 0.0775, 0.0916, 0.6403], ["H", "2i", 0.1665, 0.9869, 0.0504], ["H", "2i", 0.1604, 0.3877, 0.0588], ["H", "2i", 0.2678, 0.4833, 0.7582], ["H", "2i", 0.2523, 0.6464, 0.0459], ["H", "2i", 0.37, 0.7398, 0.742], ["H", "2i", 0.3704, 0.8981, 0.3016], ["H", "2i", 0.4041, 0.891, 0.5761], ["O", "2i", 0.0262, 0.0746, 0.3738], ["O", "2i", 0.0728, 0.8208, 0.9061], ["O", "2i", 0.1439, 0.196, 0.6508], ["O", "2i", 0.2314, 0.0914, 0.1506]], "relaxed_in": "r²SCAN+rVV10", "starting_structure": "a measured one from the Crystallography Open Database"}, "values": {"sites": {"C1": {"Vzz_1e21_V_per_m2": 4.0, "asymmetry": 0.68}, "C2": {"Vzz_1e21_V_per_m2": 3.62, "asymmetry": 0.82}, "C3": {"Vzz_1e21_V_per_m2": 2.21, "asymmetry": 0.6}, "C4": {"Vzz_1e21_V_per_m2": 1.76, "asymmetry": 0.75}, "C5": {"Vzz_1e21_V_per_m2": 2.82, "asymmetry": 0.33}, "C6": {"Vzz_1e21_V_per_m2": 2.51, "asymmetry": 0.26}, "C7": {"Vzz_1e21_V_per_m2": 3.0, "asymmetry": 0.31}, "C8": {"Vzz_1e21_V_per_m2": 3.17, "asymmetry": 0.13}, "C9": {"Vzz_1e21_V_per_m2": 3.0, "asymmetry": 0.16}, "C10": {"Vzz_1e21_V_per_m2": 3.0, "asymmetry": 0.22}, "C11": {"Vzz_1e21_V_per_m2": 3.23, "asymmetry": 0.13}, "C12": {"Vzz_1e21_V_per_m2": 2.75, "asymmetry": 0.33}, "H1": {"Vzz_1e21_V_per_m2": 2.43, "asymmetry": 0.15, "isotope": "2H", "quadrupole_coupling_size_MHz": 0.168, "highest_NQR_line_MHz": 0.132}, "H2": {"Vzz_1e21_V_per_m2": 2.15, "asymmetry": 0.18, "isotope": "2H", "quadrupole_coupling_size_MHz": 0.149, "highest_NQR_line_MHz": 0.118}, "H3": {"Vzz_1e21_V_per_m2": 2.85, "asymmetry": 0.08, "isotope": "2H", "quadrupole_coupling_size_MHz": 0.197, "highest_NQR_line_MHz": 0.152}, "H4": {"Vzz_1e21_V_per_m2": 2.91, "asymmetry": 0.06, "isotope": "2H", "quadrupole_coupling_size_MHz": 0.201, "highest_NQR_line_MHz": 0.154}, "H5": {"Vzz_1e21_V_per_m2": 2.86, "asymmetry": 0.06, "isotope": "2H", "quadrupole_coupling_size_MHz": 0.198, "highest_NQR_line_MHz": 0.152}, "H6": {"Vzz_1e21_V_per_m2": 2.87, "asymmetry": 0.07, "isotope": "2H", "quadrupole_coupling_size_MHz": 0.198, "highest_NQR_line_MHz": 0.152}, "H7": {"Vzz_1e21_V_per_m2": 2.89, "asymmetry": 0.06, "isotope": "2H", "quadrupole_coupling_size_MHz": 0.2, "highest_NQR_line_MHz": 0.153}, "H8": {"Vzz_1e21_V_per_m2": 2.89, "asymmetry": 0.07, "isotope": "2H", "quadrupole_coupling_size_MHz": 0.2, "highest_NQR_line_MHz": 0.153}, "O1": {"Vzz_1e21_V_per_m2": -12.8, "asymmetry": 0.43, "Vzz_axis": "at 87° to its shortest bond (to C)", "isotope": "17O", "quadrupole_coupling_size_MHz": 7.9, "highest_NQR_line_MHz": 2.29}, "O2": {"Vzz_1e21_V_per_m2": -12.6, "asymmetry": 0.41, "Vzz_axis": "at 86° to its shortest bond (to C)", "isotope": "17O", "quadrupole_coupling_size_MHz": 7.82, "highest_NQR_line_MHz": 2.28}, "O3": {"Vzz_1e21_V_per_m2": 12.4, "asymmetry": 0.19, "Vzz_axis": "at 47° to the line to its nearest atom, an H", "isotope": "17O", "quadrupole_coupling_size_MHz": 7.7, "highest_NQR_line_MHz": 2.29}, "O4": {"Vzz_1e21_V_per_m2": 12.2, "asymmetry": 0.27, "Vzz_axis": "at 47° to the line to its nearest atom, an H", "isotope": "17O", "quadrupole_coupling_size_MHz": 7.55, "highest_NQR_line_MHz": 2.23}}}, "ground_state": {"method": "r²SCAN+rVV10", "program": "dft", "energy_above_hull_meV_per_atom": 192, "magnetic_order": "none"}, "notes_on_the_results": {"notes": ["By Löwdin's projections, O1's p orbital along the axis of Vzz holds 1.80 electrons, and the two across it 1.50 each on average; O2's p orbital along the axis of Vzz holds 1.79 electrons, and the two across it 1.49 each on average; O3's p orbital along the axis of Vzz holds 1.36 electrons, and the two across it 1.73 each on average. These counts move charge from anions to cations, so they compare only between sites with like neighbours, and to about 0.03 electron. In our tests such counts followed large changes of a gradient, but not always those of about 10%.", "Where the asymmetry is near 1, Vzz's sign and axis say little.", "The remaining notes are on the crystal's structure and ground state.", "Its volume ends 6% smaller than in the measured structure from which it began. The calculation leaves out thermal and zero-point expansion."]}, "run_times": {"this_property": ["r²SCAN+rVV10 single point with electric field gradients (48 atoms, 80 k-points): 14 s on 16 vCPUs (AMD EPYC).", "r²SCAN+rVV10 single point (48 atoms, 80 k-points): 20 s on 16 vCPUs (AMD EPYC).", "Together these used 9.1 vCPU-minutes."]}}